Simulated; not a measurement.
{"film": "amorphous In–Ga–Zn oxide (In:Ga:Zn = 10:1:1)", "defect": "one added H", "method": "Plane-wave PAW DFT in VASP 6.6.1, with the potentials In_d, Ga_d_GW, Zn, O and H, at 450 eV, in a periodic amorphous cell of about 72 metal atoms, made self-consistent at the one k-point (¼, ¼, ¼). Each run begins with a rough one in PBEsol, which in a charged cell gives a BRMIX warning, as it starts from neutral atoms. Every run is a single point at a structure that r²SCAN relaxed in our DFT code, in a cell that a learned potential had quenched. A defect's structure is a minimum from a search about one site. It needn't be the lowest there, nor its charge the stable one. The cell has one defect for about 100 O, and a uniform background cancels any charge. Its O are matched to the perfect film's by the least movement, which also names any vacant site, and a distance from the defect is from the nearest of that site and its H. r²SCAN and LAK are meta-GGAs, and HSE06 is a screened hybrid. A quadrupole coupling, as NMR sees it, is C_Q = eQV_zz/h, where V_zz is the largest principal value in size of the electric field gradient at the nucleus, with the atoms at rest and no spin. η is that tensor's asymmetry, from 0 to 1, and near 1 the sign of C_Q means little. Q is 2.85783 for ²H, −25.58 for ¹⁷O, 772 for ¹¹⁵In, 107 for ⁷¹Ga and 122 for ⁶⁷Zn, in mb (Pyykkö, Mol. Phys. 116, 1328, 2018), the last good to 8%. The cores are frozen, so their polarisation is left out. The atoms described are any H, any hydroxyl's O, the nearest metal to any H on metal and, where electrons are trapped, the nearby metal or pair of metals whose spheres gain most s electrons in r²SCAN. Beside an H, those must also match the metals that hold the electrons in our DFT code. If that leaves no O or no metal, the most changed one is added, which is that within 4 Å whose 1s level the defect moves most, up or down. In, Ga and Zn count as bonded to O within 2.65, 2.35 and 2.5 Å, and to H within 2.45, 2.2 and 2.25, and H to O within 1.3.", "film's_making": "The film is modelled by 7 cubic, periodic and stoichiometric cells of 177 atoms, with no surface and no hydrogen of their own. A learned potential cooled each from a melt, at 30 K/ps from 1,900 to 700 K, at no pressure. Most compositions were cooled more slowly, but those like this one then tend to crystallise. 1 more of this film's cells was dropped for beginning to crystallise. r²SCAN relaxed the cells to zero pressure, though a cube keeps a shear stress of about 1 GPa, and aged them: it put a vacancy (neutral, and +2) or a proton at each O, or a hydride beside each metal atom, relaxed, undid that and relaxed again, and kept any form that was over 0.04 eV lower with no O–O or metal–metal bond. A wider search can still find lower ones. A sputtered or ALD film isn't made so, and its structure may differ.", "known_errors": "Against PySCF's r²SCAN with all electrons in 11 small molecules, the gradients at In, Ga and Zn were on average 10 to 12% too small with the usual potentials, and 2 to 4% with semicore ones, which free the next s and p shells. With either they were about 4% too small at O, and 3% too large at H. In four cells of amorphous InGaZnO₄, semicore potentials raised In's by 10%, Ga's by 9% and Zn's by 4%. No value here is corrected for that. In five defects' cells with the usual potentials, a cutoff of 600 eV or four k-points moved an element's in r²SCAN by under 1% on average. No larger cell was tried, and no second code has repeated a film.", "lab_check": "Against seven measured couplings of Zn, Ga and O in crystalline oxides and hydroxides, r²SCAN's median miss was 20%, which misses our bar of 15%, LAK's 20% and HSE06's 18%. r²SCAN's were 20 to 26% too small at three Ga, 43% at the one Zn, and up to 17% too large at three O. With semicore potentials, which we tried afterwards, its median miss was 18%. We found none at In or H, or in a film.", "series": "Quadrupole couplings: added H atoms in amorphous In–Ga–Zn oxide (In:Ga:Zn = 10:1:1)", "cell": {"name": "cell 1, site 161, from a search for H on metal", "atoms_with_no_defect": "In60 Ga6 Zn6 O105", "side_Å": 13.34, "film's_density_g/cm³": 6.57}, "charge": "−1", "hydrogen_is": "a hydroxyl", "atoms_within_4_Å_of_the_defect_or_described_below,_by_their_numbers_in_this_cell,_xyz_in_Å": "H 177: 0.00 0.00 0.00; O 96: 0.62 0.18 -0.75; In 7: -1.98 0.44 1.26; In 13: 0.70 -0.31 2.37; In 52: -0.67 0.44 -2.44; In 19: 2.18 -1.32 -0.91; O 94: 2.36 -0.79 1.18; O 115: -1.19 -1.57 -2.13; In 3: 1.84 2.18 -0.63; O 154: 0.18 2.61 -1.83; O 153: 1.30 -3.10 0.13; O 102: -3.39 -0.81 0.24; O 93: 1.97 2.57 1.36; O 107: 3.18 0.66 -1.41; O 165: -0.42 -1.96 2.93; O 131: -0.15 1.41 3.26; O 135: -3.00 2.10 0.26; O 173: -2.44 1.51 -2.33; O 157: 1.67 -1.92 -2.98; In 22: -1.77 3.32 -1.26; In 35: -2.97 -2.26 -1.35", "about_this_form": ["This form is a minimum in r²SCAN, but not in HSE06. Relaxing it in HSE06 in our DFT code led to another structure, with a move of 1.0 Å and a formation energy about 0.1 eV lower. All values here, HSE06's included, are at r²SCAN's structure.", "In r²SCAN this form's highest filled level lies over the conduction edge or within 0.3 eV of it, so in a larger cell the band may take its electrons.", "Its H is bonded as at charge +1, and metals nearby trap the two further electrons. Except in Ga-rich films with no In, such forms nearly always lie over their site's form at +1 in HSE06, even with the Fermi level at the conduction edge.", "The film doesn't go back once this defect is undone, so its changes include a lasting rearrangement."], "nuclei": [{"nucleus": "²H of atom 177", "is": "a hydroxyl's H", "neighbours_(and_how_many_O_each_metal_has)": "nearest O at 0.986 and 2.76 Å; its O has In at 2.15 Å (5 O), In at 2.17 Å (6 O), In at 2.35 Å (5 O)", "C_Q_MHz": {"r²SCAN": 0.238, "LAK": 0.234, "HSE06": 0.238}, "η": {"r²SCAN": 0.07, "LAK": 0.08, "HSE06": 0.07}}, {"nucleus": "¹⁷O of atom 96", "is": "a hydroxyl's O", "neighbours_(and_how_many_O_each_metal_has)": "In at 2.15 Å (5 O), In at 2.17 Å (6 O), In at 2.35 Å (5 O); H at 0.986 Å", "from_the_defect_Å": 0.99, "in_the_perfect_film": "In at 2.11 Å (5 O), In at 2.19 Å (6 O), In at 2.24 Å (5 O), In at 2.33 Å (6 O)", "moved_from_there_Å": 0.33, "in_the_perfect_film_in_r²SCAN": {"C_Q_MHz": 2.26, "η": 0.99}, "C_Q_MHz": {"r²SCAN": -5.37, "LAK": -5.54, "HSE06": -5.21}, "η": {"r²SCAN": 0.3, "LAK": 0.25, "HSE06": 0.35}}, {"nucleus": "¹¹⁵In of atom 7", "is": "a metal with a share of the trapped electrons", "neighbours": "O at 2.13, 2.14 and 2.19 Å; nearest metal In at 3.00 Å", "from_the_defect_Å": 2.39, "in_the_perfect_film": "O at 2.08, 2.13, 2.19, 2.20 and 2.21 Å; nearest metal In at 3.10 Å", "moved_from_there_Å": 0.63, "s_electrons_gained_in_r²SCAN": 0.22, "in_the_perfect_film_in_r²SCAN": {"C_Q_MHz": -201, "η": 0.74}, "C_Q_MHz": {"r²SCAN": 278, "LAK": 283, "HSE06": 297}, "η": {"r²SCAN": 0.9, "LAK": 0.99, "HSE06": 0.94}}], "other_atoms_within_4_Å": {"columns": "the atom (and its neighbours), its distance from the defect in Å, C_Q in MHz in the perfect film in r²SCAN, the same here in r²SCAN, LAK and HSE06, and η here in r²SCAN", "rows": ["In 13 (4 O, was 6 O) 2.49 -349 117 110 120 0.85", "In 52 (5 O) 2.57 -84 230 229 243 0.71", "In 19 (6 O) 2.70 143 158 155 167 0.87", "O 94 (In3) 2.76 4.96 5.72 5.21 6.04 0.41", "O 115 (In3) 2.90 5.62 5.51 5.08 5.81 0.53", "In 3 (5 O) 2.93 115 -204 -201 -216 0.54", "O 154 (In4) 3.19 3.31 3.42 3.22 3.59 0.39", "O 153 (In3Zn) 3.37 -1.69 -1.74 -1.57 -1.89 0.33", "O 102 (In4) 3.49 2.63 2.10 1.95 2.31 0.31", "O 93 (In2Zn, was In3Zn) 3.51 1.76 4.87 4.49 5.13 0.09", "O 107 (In3Zn) 3.54 -2.62 -2.58 -2.48 -2.69 0.60", "O 165 (In2Zn, was In3) 3.55 6.03 4.84 4.39 5.17 0.31", "O 131 (In3Ga, was In3) 3.56 1.99 -2.36 2.19 -2.49 0.86", "O 135 (In4, was In3) 3.67 4.21 -2.04 -1.92 -2.25 0.79", "O 173 (In4) 3.70 1.81 2.45 2.25 2.68 0.68", "O 157 (In4) 3.92 1.26 1.10 0.96 1.21 0.32", "In 22 (6 O, was 5 O) 3.97 193 125 125 132 0.57", "In 35 (5 O) 3.97 -178 -153 -149 -162 0.75"]}, "run_times": ["r²SCAN ground state, with core levels and field gradients, in VASP, 2 runs (177 to 178 atoms): 617 to 693 s each on 16 vCPUs (AMD EPYC, Intel Xeon).", "LAK ground state, with core levels and field gradients, in VASP (178 atoms): 616 s on 16 vCPUs (AMD EPYC).", "HSE06 ground state, with core levels and field gradients, in VASP (178 atoms): 3,525 s on 16 vCPUs (AMD EPYC)."]}